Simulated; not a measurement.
{"formula": "SbSBr", "space_group": "Pnma", "property": "relaxed structure and ground state", "method": {"name": "r²SCAN", "program": "dft", "spin_orbit_shift_from": {"band gap": "r²SCAN+SOC", "formation energy": "r²SCAN+SOC"}, "in_general": "The crystal is relaxed with density functional theory in a plane-wave PAW code, using r²SCAN, a meta-GGA functional, with spin. DFT starts from a learned potential's guess (PET-MAD or PET-OMat) where that lies near the starting structure, and from the starting structure too where the guess goes far. A few collinear magnetic orders are tried wherever a moment survives, and the relaxation keeps the starting symmetry unless such an order lowers it. All this is at 0 K, for perfectly ordered crystals, without zero-point energy, spin–orbit coupling, a Hubbard U or long-range dispersion forces."}, "structure": {"cell": {"a": 8.526, "b": 3.973, "c": 10.034}, "sites": [["Sb", "4c", 0.1111, 0.25, 0.1327], ["S", "4c", 0.3405, 0.25, 0.4581], ["Br", "4c", 0.0187, 0.25, 0.6834]], "relaxed_in": "r²SCAN", "starting_structure": "a measured one from the Crystallography Open Database", "before_relaxation": {"space_group": "Pnma", "cell": {"a": 8.178, "b": 3.934, "c": 9.7}, "sites": [["Sb", "4c", 0.1231, 0.25, 0.1321], ["S", "4c", 0.337, 0.25, 0.4518], ["Br", "4c", 0.0132, 0.25, 0.6768]]}}, "values": {"volume_Å3_per_atom": 28.33, "density_g_per_cm3": 4.57, "formation_energy_eV_per_atom": -0.508, "cohesive_energy_eV_per_atom": 2.78, "band_gap_eV": 2.05, "least_direct_gap_eV": 2.13, "formation_energy_with_spin_orbit_eV_per_atom": -0.498, "band_gap_with_spin_orbit_eV": 1.96, "magnetic_order": "none"}, "measured": ["Measured at an unlisted temperature: a = 8.178 Å, b = 3.934 Å and c = 9.700 Å (Inushima, Journal of Physics and Chemistry of Solids 60, 587, 1999; COD 1521208). The relaxed volume is 8.9% larger. In the measured cell, the relaxed fractional coordinates put every atom within 0.10 Å of its measured place."], "notes_on_the_results": {"notes": ["Relaxed SbSBr: space group Pnma, 12 atoms in the primitive cell, 28.33 Å³ per atom, 4.57 g/cm³", "Neighbours: Sb has 3 S (1 at 2.48 and 2 at 2.68 Å) and 2 Br at 2.93 Å. S has 3 Sb (1 at 2.48 and 2 at 2.68 Å). Br has 2 Sb at 2.93 Å (85° apart). The shortest Sb–Sb distance is 3.83 Å.", "The strongest bonds, judged by their lengths, form chains, and the shortest contact between those is S–Br at 3.55 Å.", "Formation energy: −0.508 eV per atom, from rhombohedral Sb (space group R-3m), orthorhombic S₈ (space group Fddd) and solid Br₂ (space group Cmce).", "Magnetism: no moments survive from a start with parallel spins.", "Band gap (r²SCAN): 2.05 eV, indirect, from a point near k = (0, 0.22, 0) to a point near k = (0.25, 0, 0.33). The least direct gap is 2.13 eV, at a point near k = (0.25, 0, 0.33). Here k is in the reciprocal axes of the conventional cell.", "Band gap in r²SCAN, with spin–orbit coupling: 1.96 eV, against 2.05 eV without it. With it the least direct gap is 2.03 eV.", "In r²SCAN the coupling raises the formation energy by 0.010 eV per atom, to −0.498."]}, "run_times": {"this_calculation": ["r²SCAN single point, 2 runs (12 atoms): 5 s (20 k-points) and 10 s (36 k-points, spin-polarised) on 4 vCPUs (AMD EPYC).", "r²SCAN relaxation (12 atoms, 36 k-points, 8 steps): 9 s on 4 vCPUs (AMD EPYC).", "r²SCAN relaxation (12 atoms, 120 k-points, 2 steps): 13 s on 16 vCPUs (AMD EPYC).", "r²SCAN single point with band energies (12 atoms, 36 k-points, bands at 69 k-points): 13 s on 16 vCPUs (Intel Xeon).", "r²SCAN single point with band energies, 2 runs (12 atoms, 36 k-points): 5 s (bands at 7 k-points) and 7 s (bands at 28 k-points) on 4 vCPUs (AMD EPYC).", "r²SCAN+SOC single point with band energies (12 atoms, 20 k-points, bands at 14 k-points): 7 s on 16 vCPUs (AMD EPYC).", "Together these used 11 vCPU-minutes."]}}